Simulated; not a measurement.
{"formula": "Li4FeSbO6", "space_group": "C2", "property": "phonon spectrum", "method": {"name": "harmonic phonons by finite displacements in r²SCAN+U", "program": "The DFT code for the forces and phonopy 4.13 for the interpolation, with our own scripts for the force constants and sums", "known_error": "In our tests of r²SCAN on magnetic insulators, mostly with a U, the highest optical frequency at Γ, without any longitudinal shift, was typically 1% from the measured one and at worst 35% (17 crystals), and the entropy, which lacks the spins' part, up to 22% too low (4)."}, "notes": ["The force constants are from frozen waves at 8 distinct wavevectors, on a superlattice that is at least 10 Å across.", "Its magnetic state has less symmetry than its space group, as has any distortion that comes with it, which can split modes, and where it makes two kinds of one named point, the softer is listed.", "The LO–TO splitting is from Born charges and ε∞ found by perturbation theory with PBEsol+U, on the crystal as relaxed in PBEsol+U, with a U of 3.5 eV on Fe, so the longitudinal modes and the highest frequency are less sure than the rest.", "The optical frequencies at Γ are without the shift of the longitudinal modes.", "The sums over the modes are given whether or not the crystal survives to each temperature, and leave out anharmonicity, thermal expansion and the spins' part.", "An instability between the calculated wavevectors could be missed, as could a weak one to a uniform strain.", "The Debye temperature is that of a Debye spectrum with the same mean frequency, and can lie far from the usual one, which rests on the sound waves.", "The dispersion's lines are in the reciprocal axes of the conventional cell, and run from Γ up to the wave that doubles the primitive cell. A point with * is interpolated, which is least sure for the lowest branches, and can make a real mode imaginary. At ζ = 0 the longitudinal modes have their shift for that direction. The moments make some equivalent directions unlike. Each line is only one of those, and its indices don't say which.", "Wavevectors q are in the reciprocal axes of the conventional cell. After ≡ comes the shortest equivalent one.", "The values leave out spin–orbit coupling.", "The remaining notes are on the crystal's structure and ground state.", "In our tests on oxides, the gap in r²SCAN with a U missed measured ones by 0.5 eV on average, and was about as often too wide as too narrow.", "r²SCAN+U can choose the wrong magnetic order, or give one to a crystal that really has none."], "values": {"has_imaginary_modes": false, "highest_frequency_cm-1": 693, "optical_frequencies_at_gamma_cm-1": [130, 159, 201, 204, 260, 269, 275, 281, 281, 290, 299, 299, 312, 323, 352, 357, 366, 380, 388, 399, 416, 426, 434, 465, 467, 527, 539, 540, 566, 593, 600, 611, 649], "highest_longitudinal_frequency_at_gamma_cm-1": 693, "frequencies_at_zone_boundary_cm-1": {"q = (0, 0, 1/2)": [75, 78, 134, 140, 158, 194, 238, 243, 264, 269, 282, 294, 297, 306, 316, 317, 326, 356, 361, 364, 381, 384, 404, 423, 441, 463, 467, 496, 525, 536, 542, 597, 602, 607, 670, 677], "q = (1, 0, 0) ≡ (0, 1, 0)": [86, 100, 134, 174, 181, 200, 232, 234, 237, 250, 256, 275, 285, 297, 318, 323, 327, 347, 357, 380, 386, 386, 404, 420, 428, 466, 468, 499, 509, 546, 564, 580, 600, 623, 672, 686], "q = (1/2, 1/2, 0)": [87, 130, 134, 184, 194, 218, 226, 235, 250, 252, 268, 276, 287, 294, 303, 319, 323, 343, 366, 381, 387, 398, 409, 417, 429, 459, 465, 481, 519, 552, 570, 587, 593, 614, 664, 681], "q = (1/2, 1/2, 1/2)": [104, 126, 142, 158, 200, 208, 215, 224, 246, 248, 257, 263, 272, 281, 294, 315, 328, 350, 369, 376, 384, 389, 396, 421, 424, 472, 481, 494, 525, 530, 571, 582, 618, 623, 650, 671], "q = (1, 0, 1/2) ≡ (0, 1, 1/2)": [116, 146, 157, 163, 173, 216, 231, 243, 247, 250, 267, 278, 279, 287, 297, 305, 333, 340, 346, 374, 390, 393, 402, 420, 427, 464, 467, 503, 519, 554, 573, 582, 617, 627, 633, 663]}, "dispersion_cm-1": {"(ζ, 0, 0)": {"ζ = 0": [0, 0, 0, 134, 178, 201, 204, 260, 272, 275, 281, 282, 290, 299, 312, 314, 343, 352, 362, 380, 386, 399, 414, 426, 431, 443, 467, 524, 539, 540, 556, 566, 600, 604, 649, 691], "ζ = 1/2*": [100, 116, 139, 178, 196, 211, 224, 231, 244, 254, 273, 277, 283, 295, 313, 317, 322, 347, 364, 376, 392, 402, 409, 417, 427, 450, 468, 482, 520, 561, 566, 579, 592, 621, 659, 686], "ζ = 1": [86, 100, 134, 174, 181, 200, 232, 234, 237, 250, 256, 275, 285, 297, 318, 323, 327, 347, 357, 380, 386, 386, 404, 420, 428, 466, 468, 499, 509, 546, 564, 580, 600, 623, 672, 686]}, "(0, ζ, 0)": {"ζ = 0": [0, 0, 0, 130, 159, 201, 220, 260, 269, 275, 281, 284, 290, 299, 299, 323, 351, 357, 366, 377, 388, 399, 409, 416, 434, 442, 465, 527, 537, 540, 558, 566, 593, 611, 649, 693], "ζ = 1/2*": [45, 78, 125, 125, 167, 200, 242, 244, 252, 260, 267, 278, 279, 293, 310, 337, 340, 358, 360, 373, 382, 385, 408, 417, 442, 455, 464, 513, 517, 548, 564, 584, 586, 616, 657, 691], "ζ = 1": [86, 100, 134, 174, 181, 200, 232, 234, 237, 250, 256, 275, 285, 297, 318, 323, 327, 347, 357, 380, 386, 386, 404, 420, 428, 466, 468, 499, 509, 546, 564, 580, 600, 623, 672, 686]}, "(0, 0, ζ)": {"ζ = 0": [0, 0, 0, 134, 160, 204, 216, 261, 269, 275, 281, 282, 291, 299, 302, 312, 332, 352, 361, 380, 388, 399, 410, 426, 431, 465, 467, 518, 539, 539, 562, 566, 600, 606, 649, 674], "ζ = 1/4*": [51, 54, 105, 133, 155, 199, 226, 261, 263, 270, 274, 286, 294, 304, 311, 318, 326, 355, 365, 372, 384, 387, 404, 429, 437, 464, 466, 512, 522, 541, 548, 587, 599, 610, 659, 676], "ζ = 1/2": [75, 78, 134, 140, 158, 194, 238, 243, 264, 269, 282, 294, 297, 306, 316, 317, 326, 356, 361, 364, 381, 384, 404, 423, 441, 463, 467, 496, 525, 536, 542, 597, 602, 607, 670, 677]}}, "density_of_states": {"bin_width_cm-1": 40, "percent_of_modes": [0, 1, 3, 5, 4, 7, 12, 9, 7, 11, 8, 6, 4, 4, 7, 4, 5, 1]}, "mean_frequency_cm-1": 368, "mean_frequency_by_element_cm-1": {"Li": 326, "Fe": 257, "Sb": 240, "O": 435}, "debye_temperature_of_the_mean_frequency_K": 705, "widest_gap_cm-1": 0, "zero_point_energy_meV_per_atom": 68.4, "vibrational_free_energy_meV_per_atom": {"50 K": 68, "100 K": 67, "200 K": 61, "298 K": 47, "600 K": -31, "1000 K": -190}, "vibrational_entropy_J_per_K_mol_atoms": {"50 K": 0.6, "100 K": 3.0, "200 K": 10.1, "298 K": 16.8, "600 K": 31.8, "1000 K": 44.0}, "isochoric_heat_capacity_J_per_K_mol_atoms": {"50 K": 1.5, "100 K": 6.1, "200 K": 14.6, "298 K": 19.0, "600 K": 23.2, "1000 K": 24.3}, "isochoric_specific_heat_at_298_K_J_per_g_K": 0.756, "mean_on_site_force_constant_N_per_m": {"Li": 49, "Fe": 273, "Sb": 629, "O": 200}, "rms_displacement_along_one_axis_at_298_K_Å": {"Li": 0.135, "Fe": 0.07, "Sb": 0.06, "O": 0.077}, "rms_displacement_along_one_axis_at_0_K_Å": {"Li": 0.093, "Fe": 0.039, "Sb": 0.03, "O": 0.054}, "rms_displacement_by_axis_at_298_K_Å": {"Li": {"a": 0.147, "b": 0.129, "c": 0.134}, "Fe": {"a": 0.064, "b": 0.064, "c": 0.079}, "Sb": {"a": 0.058, "b": 0.057, "c": 0.066}, "O": {"a": 0.077, "b": 0.076, "c": 0.079}}}, "structure": {"cell": {"a": 5.173, "b": 8.922, "c": 5.151, "beta": 109.9}, "sites": [["Li", "2a", 0, 0, 0], ["Li", "2a", 0, 0.3187, 0], ["Li", "2a", 0, 0.6673, 0], ["Li", "2b", 0, 0.1607, 0.5], ["Fe", "2b", 0, 0.829, 0.5], ["Sb", "2b", 0, 0.4942, 0.5], ["O", "4c", 0.2242, 0.6578, 0.7348], ["O", "4c", 0.2407, 0.4865, 0.2714], ["O", "4c", 0.2503, 0.8392, 0.2677]], "relaxed_in": "r²SCAN+U (U = 2.5 eV on Fe)", "starting_structure": "a calculated one from the Open Quantum Materials Database"}, "ground_state": {"method": "r²SCAN+U", "program": "dft", "energy_above_hull_meV_per_atom": 0, "magnetic_order": "antiferromagnetic"}, "notes_on_the_results": {"notes": ["The zone's boundary is listed only where a wave doubles the cell. The softest mode there has 46% of its kinetic energy on Sb, 29% on O and 22% on Fe, and moves the atoms mostly along b.", "The spectrum has no gap wider than 6 cm⁻¹.", "The forces are those of its calculated antiferromagnetic order at 0 K."]}, "run_times": {"this_property": ["r²SCAN+U single point, 325 runs (spin-polarised): from 10 s (24 atoms, 96 k-points) to 66 s (48 atoms, 48 k-points) on 16 vCPUs (Intel Xeon), summing to 2.8 h.", "PBEsol+U single point, 2 runs (24 atoms, spin-polarised): 23 s (48 k-points) and 99 s (196 k-points) on 4 vCPUs (Intel Xeon).", "PBEsol+U relaxation (24 atoms, 48 k-points, spin-polarised, 6 steps): 33 s on 4 vCPUs (Intel Xeon 6975P-C).", "PBEsol+U single point with band energies, 2 runs (24 atoms, 196 k-points, spin-polarised): 2.1 min (bands at 25 k-points) and 5.6 min (bands at 134 k-points) on 4 vCPUs (Intel Xeon).", "PBEsol+U DFPT permittivity and Born charges with their ground state (24 atoms, 80 k-points, further k-points of its own for the field's response, spin-polarised): 96 s on 16 vCPUs (Intel Xeon).", "phonopy, phonon spectrum and thermal properties from given force constants (12 atoms): 7 s on 4 vCPUs (AMD EPYC).", "phonopy, phonon density of states from given force constants (12 atoms): 4 s on 4 vCPUs (AMD EPYC).", "phonopy, phonon dispersion from given force constants (12 atoms): 1 s on 4 vCPUs (AMD EPYC).", "Together these used 47 vCPU-hours."]}}